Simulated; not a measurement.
{"formula": "B6O", "space_group": "R-3m", "property": "relaxed structure and ground state", "method": {"name": "B3LYP", "program": "dft", "in_general": "The crystal is relaxed with density functional theory in a plane-wave PAW code, using B3LYP, a hybrid functional that was fitted to molecules, with a fifth of exact exchange, with spin. DFT starts from a learned potential's guess (PET-MAD or PET-OMat) where that lies near the starting structure, and from the starting structure too where the guess goes far. A few collinear magnetic orders are tried wherever a moment survives, and the relaxation keeps the starting symmetry unless such an order lowers it. All this is at 0 K, for perfectly ordered crystals, without zero-point energy, spin–orbit coupling, a Hubbard U or long-range dispersion forces. Here r²SCAN relaxes each crystal first and searches its magnetic orders. B3LYP then relaxes it again on a coarser k-mesh, and its energy is corrected to the usual mesh by the change that r²SCAN shows between the two. In HSE06, where we tested it, that leaves an error of about 2 meV per atom in an insulator, and up to 20 in a metal. Where both functionals give a crystal no moments and a gap of over 0.15 eV, and r²SCAN shows that the coarser mesh displaces its structure, that is corrected in the same way."}, "structure": {"cell": {"a": 5.377, "c": 12.309}, "sites": [["B", "18h", 0.1102, 0.8898, 0.3874], ["B", "18h", 0.1585, 0.8415, 0.1406], ["O", "6c", 0, 0, 0.1232]], "relaxed_in": "B3LYP", "starting_structure": "a measured one from the Crystallography Open Database", "before_relaxation": {"space_group": "R-3m", "cell": {"a": 5.374, "c": 12.331}, "sites": [["B", "18h", 0.1123, 0.8877, 0.3877], ["B", "18h", 0.152, 0.848, 0.138], ["O", "6c", 0, 0, 0.125]]}}, "values": {"volume_Å3_per_atom": 7.34, "density_g_per_cm3": 2.61, "formation_energy_eV_per_atom": -0.78, "band_gap_eV": 3.5, "least_direct_gap_eV": 3.5, "magnetic_order": "none"}, "measured": ["Measured at an unlisted temperature: a = 5.374 Å and c = 12.331 Å (AIP Conference Proceedings 231, 201, 1991; COD 1540089). The relaxed volume is 0.1% smaller. In the measured cell, the relaxed fractional coordinates put every atom within 0.07 Å of its measured place."], "notes_on_the_results": {"notes": ["Relaxed B₆O: space group R-3m, 14 atoms in the primitive cell, 7.34 Å³ per atom, 2.61 g/cm³", "Neighbours: B1 has 6 B (1 at 1.70, 4 at 1.78 and 1 at 1.81 Å). B2 has 1 O at 1.49 Å and 5 B (2 at 1.75, 2 at 1.78 and 1 at 1.81 Å). O has 3 B at 1.49 Å.", "Formation energy: −0.780 eV per atom, from α-rhombohedral B (space group R-3m) and O₂ molecules.", "Magnetism: no moments.", "r²SCAN had relaxed the crystal to 7.31 Å³ per atom.", "Band gap (B3LYP): 3.50 eV, direct, at the zone-boundary point k = (0, 0, 1.5). On this structure r²SCAN's gap is 2.10 eV, and direct. Here k is in the reciprocal axes of the conventional cell."]}, "run_times": {"this_calculation": ["r²SCAN single point, 4 runs (14 atoms): from 6 s (4×4×4 k-mesh) to 10 s (7×7×7 k-mesh) on 4 vCPUs, summing to 31 s.", "r²SCAN relaxation (14 atoms, 108 k-points, 6 steps): 6 s on 4 vCPUs (Intel Xeon).", "B3LYP relaxation (14 atoms, 4×4×4 k-mesh, 5 steps): 11 s on 16 vCPUs (AMD EPYC).", "r²SCAN single point with band energies, 2 runs (14 atoms, 108 k-points): 6 s (bands at 66 k-points) and 6 s (bands at 3 k-points) on 4 vCPUs (AMD EPYC).", "B3LYP single point with band energies (14 atoms, 108 k-points, bands at 2 k-points): 8 s on 16 vCPUs (AMD EPYC).", "Together these used 8.3 vCPU-minutes."]}}